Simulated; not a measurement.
{"formula": "IrSe2", "space_group": "Pnma", "property": "relaxed structure and ground state", "method": {"name": "revPBE", "program": "dft", "in_general": "The crystal is relaxed with density functional theory in a plane-wave PAW code, using revPBE, a GGA functional, with spin. DFT starts from a learned potential's guess (PET-MAD or PET-OMat) where that lies near the starting structure, and from the starting structure too where the guess goes far. A few collinear magnetic orders are tried wherever a moment survives, and the relaxation keeps the starting symmetry unless such an order lowers it. All this is at 0 K, for perfectly ordered crystals, without zero-point energy, spin–orbit coupling, a Hubbard U or long-range dispersion forces."}, "structure": {"cell": {"a": 21.372, "b": 3.816, "c": 6.048}, "sites": [["Ir", "4c", 0.0766, 0.25, 0.0684], ["Ir", "4c", 0.3048, 0.25, 0.0572], ["Se", "4c", 0.1226, 0.25, 0.4498], ["Se", "4c", 0.2612, 0.25, 0.682], ["Se", "4c", 0.3617, 0.25, 0.4262], ["Se", "4c", 0.4904, 0.25, 0.7204]], "relaxed_in": "revPBE", "starting_structure": "a measured one from the Crystallography Open Database", "before_relaxation": {"space_group": "Pnma", "cell": {"a": 20.94, "b": 3.74, "c": 5.93}, "sites": [["Ir", "4c", 0.076, 0.25, 0.073], ["Ir", "4c", 0.304, 0.25, 0.058], ["Se", "4c", 0.121, 0.25, 0.455], ["Se", "4c", 0.263, 0.25, 0.676], ["Se", "4c", 0.363, 0.25, 0.426], ["Se", "4c", 0.493, 0.25, 0.73]]}}, "values": {"volume_Å3_per_atom": 20.55, "density_g_per_cm3": 9.43, "formation_energy_eV_per_atom": -0.261, "band_gap_eV": 0.0, "magnetic_order": "none"}, "measured": ["Measured at an unlisted temperature: a = 20.940 Å, b = 3.740 Å and c = 5.930 Å (Wyckoff, Crystal Structures, volume 1, 1963; COD 9009096). The relaxed volume is 6.2% larger. In the measured cell, the relaxed fractional coordinates put every atom within 0.08 Å of its measured place."], "notes_on_the_results": {"notes": ["Relaxed IrSe₂: space group Pnma, 24 atoms in the primitive cell, 20.55 Å³ per atom, 9.43 g/cm³", "Neighbours: Ir1 has 6 Se at 2.47 to 2.56 Å [IrSe₆ octahedron, angles 81 to 101°]. Ir2 has 6 Se (1 at 2.45, 2 at 2.49 and 3 at 2.54 Å) [IrSe₆ octahedron, angles 81 to 100°]. Se1 has 3 Ir (1 at 2.51 and 2 at 2.54 Å). Se2 has 3 Ir (1 at 2.45 and 2 at 2.49 Å) and 1 Se at 2.65 Å. Se3 has 3 Ir (2 at 2.47 and 1 at 2.54 Å) and 1 Se at 2.65 Å. Se4 has 3 Ir (1 at 2.54 and 2 at 2.56 Å). The shortest Ir–Ir distance is 3.82 Å.", "Formation energy: −0.261 eV per atom, from fcc Ir (space group Fm-3m) and trigonal Se (space group P3_121).", "Magnetism: no moments. No lower state came from starting with parallel spins.", "Band gap (revPBE): none, or under 0.05 eV, as the valence and conduction bands touch or nearly do. They are at most 0.04 eV apart, and the search goes no further. The density of states at the Fermi level, averaged over about 0.1 eV, is 0.06 per eV per atom."]}, "run_times": {"this_calculation": ["revPBE single point, 3 runs (24 atoms): from 46 s (70 k-points, light settings) to 77 s (128 k-points) on 4 vCPUs (AMD EPYC), summing to 3.1 min.", "revPBE single point, 3 runs (24 atoms): from 12 s (70 k-points, spin-polarised, light settings) to 16 s (176 k-points) on 16 vCPUs (AMD EPYC), summing to 41 s.", "revPBE relaxation (24 atoms, 40 k-points, 8 steps): 15 s on 16 vCPUs (AMD EPYC).", "revPBE single point with band energies, 2 runs (24 atoms, 120 k-points): 12 s (bands at 18 k-points) and 28 s (bands at 114 k-points) on 16 vCPUs (AMD EPYC).", "Together these used 38 vCPU-minutes."]}}